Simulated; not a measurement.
{"formula": "CdIn2Se4", "space_group": "I-4", "property": "band gap", "method": {"name": "HSE06, without phonons or spin–orbit coupling, but for the values that name the coupling", "program": "dft", "known_error": "In our tests on 150 semiconductors to which it gave 1 to 4 eV, HSE06 missed the measured gap by 0.3 eV on average, and was up to about 1 eV too narrow in ionic ones."}, "notes": ["The change that spin–orbit coupling makes to the gap is from HSE06 made self-consistent with it.", "In our tests on 16 gaps under 4 eV, HSE06 with the coupling was 0.2 eV narrower than measured on average, and it can be 1 eV narrower in an ionic crystal."], "values": {"band_gap_eV": 1.85, "gap_type": "direct", "valence_top_at": "Γ", "conduction_bottom_at": "Γ", "least_direct_gap_eV": 1.85, "band_gap_with_spin_orbit_eV": 1.71, "least_direct_gap_with_spin_orbit_eV": 1.71}, "measured": ["Measured: band gap 1.3 eV (β, indirect, absorption edge).", "Measured: smallest direct gap 1.49 eV (β, absorption edge)."], "structure": {"cell": {"a": 5.881, "c": 11.56}, "sites": [["Cd", "2a", 0, 0, 0], ["In", "2b", 0, 0, 0.5], ["In", "2c", 0, 0.5, 0.25], ["Se", "8g", 0.2245, 0.2673, 0.6377]], "relaxed_in": "r²SCAN+rVV10", "starting_structure": "a calculated one from the Materials Project"}, "ground_state": {"method": "r²SCAN+rVV10", "program": "dft", "energy_above_hull_meV_per_atom": 0, "band_gap_eV": 1.4, "magnetic_order": "none"}, "run_times": {"this_property": ["HSE06 single point with band energies (7 atoms, 75 k-points, bands at 2 k-points): 25 s on 16 vCPUs (AMD EPYC).", "r²SCAN+SOC single point with band energies (7 atoms, 32 k-points, with a search for the band edges over many further k-points): 16 s on 16 vCPUs (AMD EPYC).", "HSE06+SOC single point (7 atoms, 75 k-points): 1.9 min on 16 vCPUs (AMD EPYC).", "r²SCAN single point, 2 runs (7 atoms): 7 s (4×4×4 k-mesh) and 13 s (200 k-points) on 4 vCPUs (AMD EPYC).", "r²SCAN single point with band energies, 2 runs (7 atoms, 4×4×4 k-mesh): 6 s (bands at 3 k-points) and 15 s (bands at 62 k-points) on 4 vCPUs (AMD EPYC).", "Together these used 44 vCPU-minutes."]}}